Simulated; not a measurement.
{"material": "amorphous SiO₂/largely crystalline HfO₂ with an oxide layer of 50% Ga and 50% In, at 10.9×10¹⁴ cations/cm²", "family": "thinner and thicker dipole layers between amorphous silica and largely crystalline hafnia", "design": {"dopant": "In", "codopant": "Ga", "share": 50, "cations": 12}, "added_cations_1e14_per_cm2": {"Ga": 5.44, "In": 5.44}, "method": "Learned potentials made this structure. NEP89 quenched the two films, and PET-MAD relaxed them, and then, with every mass set to 25 u, melted the middle of the stack at 5000 K, held it at 3200 K for 4.5 ps, cooled it to 1400 K in 9 ps and then to 100 K, and relaxed it. r²SCAN at 500 eV (PAW, Γ point, dipole correction) then relaxed it for up to 12 steps, towards 0.12 eV/Å. Atoms tagged 0 stayed where the potentials put them, and those tagged 2 moved as one body. The undoped stacks' and crystalline oxides' values were calculated beforehand in the DFT code, with the same PAW files. A threshold shift is the vacuum step of a blank, which is the same stack with a layer of HfO₂, less this stack's. The blank's layer has as many cations as this one. What HSE06 adds to the blank is taken from a blank with eight. No cell was tested for whether bonds still join the silica to the hafnia.", "check_against_measurements": "At this dose the method failed its check. With La, Al and Y, mean shifts from the blank were 0.37 V off, where predicting no shift gives 0.29, though the three came out in the measured order. From the stack with no layer, which wasn't the check's zero, they were 0.20 V off. The measured values were interpolated or scaled from other doses, and the other elements and quantities are unchecked at this one. No measured shift was compared for Ga. No measured shift was compared for In.", "limits": "There is no silicon channel, gate metal or fixed charge, and the layer was put at the interface by hand. The potentials have no explicit long-range electrostatics. PET-MAD's energies favour large dipoles more than r²SCAN's do, so it probably exaggerates differences between layers. The slab's free faces can set its gap. The melt's height is fixed by an assumed volume for each oxide, which the added thickness mostly repeats.", "note": "This is one small glass. Its step scatters from glass to glass by 0.6 to 1.2 V, depending on the layer, so only the mean of many is a prediction. A state's shares are as the DFT code divides it among the atoms, and another division would give other shares.", "zero_of_the_shifts": "The blank only adds HfO₂ to HfO₂, which should shift nothing, yet its vacuum step lies 0.41 ± 0.05 V from that of the stack with no layer, for an unknown cause. So the zero of these shifts is unsure by about that much, and those from the blank were mostly more negative than the measured ones. This layer's mean shift is negative from the blank and positive from the stack with no layer, so the calculation doesn't show which way it moves a threshold.", "threshold_shift_of_all_cells_V": {"mean": -0.045, "standard_error": 0.074, "cells": 126, "mean_from_the_stack_with_no_layer": 0.359}, "r2SCAN": {"vacuum_step_hafnia_less_silica_eV": -0.96, "slab_gap_eV": 2.783, "highest_filled_state_shares": {"O": 0.95, "Si": 0.0, "Hf": 0.04, "In": 0.0, "Ga": 0.0}, "lowest_empty_state_shares": {"O": 0.51, "Si": 0.04, "Hf": 0.03, "In": 0.37, "Ga": 0.06}, "threshold_shift_V": -0.052, "largest_force_left_eV_per_angstrom": 0.176, "dopants": {"Ga": {"effective_coordination_number": 4.41, "oxygen_bond_angstrom": 1.896, "share_of_its_oxygens_on_Si": 0.09, "share_of_its_oxygens_on_Hf": 0.73}, "In": {"effective_coordination_number": 4.81, "oxygen_bond_angstrom": 2.128, "share_of_its_oxygens_on_Si": 0.43, "share_of_its_oxygens_on_Hf": 0.5}}, "Si_O_Si_bridges": 42, "oxygens_on_one_Si": 12, "O_O_bonds": 0}, "structure_from_the_learned_potentials": {"cell_angstrom": [10.5, 10.5, 30.0], "elements": "O O Si O O O O O O Si Si O Si Si Si O O O Si O O O Si O O O Si Si O O Si O O O Si O Si O O Si O O O O O Si O Si O Si Si O O Si Si Si O O O O O Si O O O O Si Si O O O O Hf O O Hf Hf O O Hf O O O Hf O O O O O O O O O Hf O O O Hf Hf O O Hf O Hf O O Hf O Hf O Hf O O O Hf O Hf Hf O O O O O Hf Hf O Hf Hf Hf Hf O O O O O O Hf O O O O Hf O O In O In O O Ga In O O O O Ga O Ga O O O Ga Ga O O O O In O O In O Ga In", "tags": "011110111000001011111011111000010110111000100010011000110110111011010101211221211111222112112222112221111222212121111222221121121111112211222222111111111111111111111111111111", "positions_angstrom": [[4.499, 5.243, 8.104], [2.155, 2.73, 9.645], [6.62, 5.531, 11.629], [7.804, 9.965, 13.224], [1.679, 0.444, 17.117], [5.368, 9.921, 7.934], [9.852, 4.114, 14.084], [9.351, 0.117, 10.717], [10.333, 5.522, 10.738], [0.792, 3.009, 8.755], [7.914, 2.068, 6.481], [8.447, 5.785, 8.614], [2.76, 0.124, 5.74], [0.438, 2.083, 5.97], [9.096, 6.369, 10.056], [2.792, 8.955, 5.327], [9.546, 3.321, 16.572], [9.486, 7.962, 9.88], [9.425, 4.6, 15.625], [7.896, 6.368, 11.158], [1.081, 9.193, 10.87], [0.823, 3.657, 5.586], [4.86, 7.906, 11.383], [5.886, 0.88, 9.914], [9.623, 8.424, 12.434], [7.618, 2.275, 10.973], [9.537, 2.428, 13.924], [3.788, 9.513, 8.128], [1.086, 4.467, 8.036], [6.609, 2.054, 5.476], [2.963, 7.455, 6.158], [4.674, 7.167, 9.954], [4.731, 3.863, 5.85], [4.629, 2.75, 11.085], [4.568, 5.567, 9.663], [4.02, 1.155, 5.322], [3.099, 3.301, 10.843], [3.424, 8.434, 11.908], [5.984, 9.075, 11.417], [8.201, 5.135, 7.157], [9.337, 1.757, 5.727], [6.716, 5.608, 6.588], [9.842, 2.161, 12.34], [8.079, 3.522, 7.185], [2.84, 0.066, 7.36], [6.01, 0.874, 8.35], [5.931, 4.951, 10.285], [5.057, 2.26, 6.008], [9.622, 5.495, 6.387], [9.184, 1.754, 10.882], [6.016, 1.873, 11.155], [3.342, 8.028, 7.635], [1.396, 0.926, 5.28], [5.08, 5.308, 6.575], [2.61, 9.661, 11.11], [8.764, 8.767, 13.801], [7.493, 1.018, 7.671], [2.698, 0.561, 11.873], [5.528, 6.666, 12.331], [1.676, 6.366, 6.174], [3.319, 4.9, 10.472], [6.28, 9.974, 12.76], [10.012, 2.627, 9.749], [4.261, 6.503, 5.777], [3.399, 9.705, 9.69], [1.901, 5.465, 14.045], [0.707, 5.04, 6.524], [9.974, 9.088, 10.978], [0.707, 1.94, 7.552], [2.204, 3.286, 12.228], [5.08, 1.998, 7.621], [5.853, 1.025, 12.536], [9.062, 4.717, 23.181], [8.055, 5.422, 18.741], [0.262, 1.704, 14.741], [3.81, 2.13, 24.286], [7.31, 2.131, 24.288], [10.386, 2.99, 19.138], [5.559, 6.079, 24.661], [0.183, 1.926, 17.373], [5.368, 2.205, 20.978], [5.51, 10.2, 21.079], [0.812, 5.717, 18.858], [5.594, 9.013, 19.462], [0.306, 8.853, 22.905], [9.063, 3.274, 24.71], [3.81, 8.852, 22.902], [4.021, 7.561, 18.734], [6.917, 4.41, 12.682], [3.814, 6.131, 22.703], [9.123, 5.059, 21.014], [4.207, 2.185, 18.69], [7.304, 8.851, 22.903], [9.054, 9.965, 23.188], [7.308, 6.132, 22.703], [9.055, 0.831, 24.661], [2.055, 5.063, 21.097], [0.07, 1.277, 20.604], [5.558, 9.969, 23.191], [7.314, 3.602, 22.895], [2.059, 3.272, 24.704], [3.384, 1.584, 16.964], [5.747, 4.967, 20.978], [7.977, 6.712, 17.172], [3.998, 4.764, 19.175], [0.31, 6.133, 22.701], [5.562, 4.719, 23.18], [5.558, 0.834, 24.667], [0.307, 7.376, 24.291], [9.062, 10.293, 21.06], [3.808, 7.377, 24.291], [6.024, 6.82, 16.705], [9.054, 8.52, 24.715], [8.967, 7.585, 20.758], [0.355, 6.623, 20.638], [2.004, 2.175, 20.472], [7.383, 6.38, 20.542], [0.308, 2.129, 24.285], [2.058, 6.077, 24.657], [3.812, 3.601, 22.893], [2.058, 0.83, 24.658], [0.306, 0.882, 22.702], [7.181, 7.78, 18.922], [7.193, 1.245, 20.635], [7.304, 7.376, 24.292], [4.996, 4.943, 14.817], [8.943, 9.116, 19.245], [2.058, 9.964, 23.186], [3.703, 1.062, 20.54], [3.938, 6.217, 20.592], [2.327, 7.498, 20.703], [8.903, 2.323, 20.993], [4.608, 0.227, 16.288], [7.124, 2.912, 19.265], [3.816, 0.882, 22.704], [2.058, 8.52, 24.714], [2.253, 8.847, 19.254], [2.026, 10.201, 20.906], [7.305, 0.882, 22.704], [0.31, 3.602, 22.891], [5.555, 8.523, 24.72], [2.062, 4.716, 23.18], [9.058, 6.079, 24.659], [5.561, 3.276, 24.706], [2.119, 1.504, 13.6], [7.862, 5.062, 15.685], [0.842, 4.991, 12.422], [8.024, 2.234, 14.431], [3.966, 7.73, 15.417], [3.153, 4.562, 14.996], [0.942, 9.367, 15.864], [9.751, 9.396, 14.881], [0.346, 8.42, 19.556], [1.834, 2.99, 17.434], [3.869, 10.124, 19.046], [8.754, 3.792, 19.643], [5.565, 7.509, 20.828], [5.37, 3.525, 19.638], [7.172, 10.338, 19.136], [2.854, 5.509, 16.678], [3.245, 2.655, 15.13], [4.167, 6.82, 17.016], [4.04, 9.533, 15.069], [9.16, 8.268, 17.424], [10.126, 5.939, 16.225], [5.411, 9.212, 13.889], [2.379, 10.089, 14.529], [6.635, 3.726, 14.554], [7.854, 7.575, 14.463], [1.738, 8.057, 17.256], [5.811, 7.039, 14.531], [10.057, 0.467, 18.747], [1.194, 6.28, 17.146], [1.984, 3.93, 19.302]]}, "structure_after_r2SCAN": {"cell_angstrom": [10.5, 10.5, 30.0], "elements": "O O Si O O O O O O Si Si O Si Si Si O O O Si O O O Si O O O Si Si O O Si O O O Si O Si O O Si O O O O O Si O Si O Si Si O O Si Si Si O O O O O Si O O O O Si Si O O O O Hf O O Hf Hf O O Hf O O O Hf O O O O O O O O O Hf O O O Hf Hf O O Hf O Hf O O Hf O Hf O Hf O O O Hf O Hf Hf O O O O O Hf Hf O Hf Hf Hf Hf O O O O O O Hf O O O O Hf O O In O In O O Ga In O O O O Ga O Ga O O O Ga Ga O O O O In O O In O Ga In", "tags": "011110111000001011111011111000010110111000100010011000110110111011010101211221211111222112112222112221111222212121111222221121121111112211222222111111111111111111111111111111", "positions_angstrom": [[4.499, 5.243, 8.104], [2.182, 2.748, 9.586], [6.627, 5.661, 11.572], [7.733, 10.249, 12.937], [1.872, 0.824, 17.035], [5.368, 9.921, 7.934], [9.912, 4.453, 13.772], [9.351, 0.239, 10.603], [10.395, 5.678, 10.625], [0.792, 3.009, 8.755], [7.914, 2.068, 6.481], [8.447, 5.785, 8.614], [2.76, 0.124, 5.74], [0.438, 2.083, 5.97], [9.112, 6.464, 9.991], [2.792, 8.955, 5.327], [9.78, 4.05, 16.327], [9.456, 8.065, 9.771], [9.55, 5.187, 15.249], [7.943, 6.448, 11.129], [1.058, 9.286, 10.796], [0.823, 3.657, 5.586], [4.812, 8.041, 11.322], [5.914, 0.963, 9.906], [9.535, 8.58, 12.298], [7.619, 2.403, 10.937], [9.608, 2.746, 13.848], [3.788, 9.513, 8.128], [1.086, 4.467, 8.036], [6.609, 2.054, 5.476], [2.963, 7.455, 6.158], [4.604, 7.27, 9.915], [4.731, 3.863, 5.85], [4.642, 2.913, 10.928], [4.533, 5.674, 9.632], [4.02, 1.155, 5.322], [3.098, 3.397, 10.751], [3.378, 8.528, 11.896], [5.893, 9.241, 11.292], [8.201, 5.135, 7.157], [9.337, 1.757, 5.727], [6.716, 5.608, 6.588], [9.838, 2.238, 12.322], [8.079, 3.522, 7.185], [2.84, 0.066, 7.36], [6.01, 0.874, 8.35], [5.92, 5.113, 10.234], [5.057, 2.26, 6.008], [9.622, 5.495, 6.387], [9.173, 1.855, 10.865], [6.01, 2.035, 11.087], [3.342, 8.028, 7.635], [1.396, 0.926, 5.28], [5.08, 5.308, 6.575], [2.581, 9.752, 11.071], [8.79, 9.216, 13.605], [7.493, 1.018, 7.671], [2.691, 0.679, 11.766], [5.574, 6.84, 12.263], [1.676, 6.366, 6.174], [3.262, 5.014, 10.414], [6.182, 10.174, 12.613], [10.014, 2.724, 9.746], [4.261, 6.503, 5.777], [3.404, 9.733, 9.674], [2.052, 5.687, 13.862], [0.707, 5.04, 6.524], [9.948, 9.206, 10.848], [0.707, 1.94, 7.552], [2.204, 3.404, 12.124], [5.08, 1.998, 7.621], [5.728, 1.224, 12.465], [9.322, 5.475, 22.68], [8.368, 6.18, 18.254], [0.388, 2.176, 14.736], [4.07, 2.888, 23.786], [7.57, 2.889, 23.788], [10.707, 3.704, 18.698], [5.82, 6.838, 24.161], [0.42, 2.536, 16.926], [5.662, 3.003, 20.514], [5.753, 10.958, 20.57], [0.911, 6.401, 18.424], [5.827, 9.777, 18.942], [0.566, 9.612, 22.404], [9.323, 4.033, 24.21], [4.07, 9.611, 22.402], [4.223, 8.37, 18.301], [6.821, 4.49, 12.597], [4.074, 6.889, 22.202], [9.354, 5.808, 20.534], [4.551, 2.979, 18.221], [7.565, 9.61, 22.403], [9.315, 10.724, 22.688], [7.568, 6.891, 22.202], [9.316, 1.589, 24.16], [2.407, 5.793, 20.548], [0.354, 2.041, 20.134], [5.818, 10.727, 22.691], [7.575, 4.361, 22.394], [2.319, 4.03, 24.204], [3.654, 1.894, 16.768], [5.974, 5.724, 20.474], [8.198, 7.459, 16.667], [4.375, 5.685, 18.54], [0.571, 6.892, 22.201], [5.823, 5.477, 22.679], [5.819, 1.592, 24.167], [0.567, 8.134, 23.791], [9.305, 11.049, 20.577], [4.069, 8.135, 23.79], [6.203, 7.225, 16.514], [9.314, 9.279, 24.215], [9.189, 8.347, 20.288], [0.592, 7.412, 20.151], [2.3, 2.967, 19.994], [7.639, 7.12, 20.036], [0.569, 2.888, 23.784], [2.318, 6.835, 24.157], [4.073, 4.359, 22.392], [2.319, 1.589, 24.158], [0.566, 1.64, 22.201], [7.455, 8.564, 18.392], [7.467, 2.019, 20.143], [7.565, 8.135, 23.792], [5.087, 5.219, 14.841], [9.159, 9.88, 18.811], [2.318, 10.722, 22.686], [3.98, 1.864, 20.116], [4.163, 7.049, 20.121], [2.53, 8.274, 20.201], [9.175, 3.078, 20.516], [4.728, 0.443, 16.016], [7.421, 3.679, 18.76], [4.076, 1.64, 22.203], [2.318, 9.278, 24.213], [2.459, 9.646, 18.695], [2.273, 10.984, 20.428], [7.566, 1.641, 22.204], [0.571, 4.36, 22.39], [5.816, 9.282, 24.22], [2.322, 5.474, 22.679], [9.319, 6.837, 24.159], [5.821, 4.035, 24.205], [2.254, 1.713, 13.489], [7.985, 5.604, 15.287], [0.981, 5.206, 12.262], [8.146, 2.569, 14.476], [4.028, 7.888, 15.284], [3.248, 4.793, 14.886], [0.736, 9.885, 15.77], [9.848, 10.112, 14.373], [0.568, 9.216, 19.094], [2.152, 3.404, 17.031], [4.093, 10.976, 18.573], [9.074, 4.55, 19.128], [5.843, 8.281, 20.316], [5.685, 4.306, 19.13], [7.396, 11.106, 18.646], [2.852, 5.85, 16.476], [3.474, 2.886, 14.87], [4.363, 7.016, 16.927], [3.969, 9.683, 14.961], [9.486, 9.048, 16.925], [10.254, 6.599, 15.688], [5.389, 9.395, 13.768], [2.349, 10.357, 14.447], [6.726, 4.028, 14.56], [7.956, 8.132, 14.519], [1.922, 8.587, 16.859], [5.869, 7.309, 14.412], [10.172, 1.223, 18.294], [1.312, 6.871, 16.68], [2.252, 4.682, 18.724]]}, "run_times": ["melt and quench of 2 cells with the learned potential PET-MAD, 64 runs (174 atoms): 2,272 to 5,808 s each on 4 vCPUs (AMD EPYC, Intel Xeon).", "r²SCAN relaxation, 127 runs (174 atoms): 98 to 1,355 s each on 16 vCPUs (AMD EPYC, Intel Xeon).", "HSE06 single point, 4 runs (174 atoms): 565 to 763 s each on 16 vCPUs (AMD EPYC)."]}